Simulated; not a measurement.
{"formula": "ZrIrZn11", "space_group": "C2/m", "property": "relaxed structure and formation energy", "method": {"name": "r²SCAN", "program": "dft", "known_error": "On alloys and other crystals with few anions or none in our tests, it missed measured formation enthalpies by 0.05 eV per atom and volumes by 1.5% on average. Its competing phases and elements may have used any of our builds. Put on one zero, their energies agreed within 0.13 meV per atom in nine of ten, but about one magnetic run in fifty ended in another state."}, "notes": ["A learned potential took the relaxation's first steps, and DFT finished it. No distortion of lower symmetry was looked for, except any that an order of spins or orbitals brings, so the crystal may be unstable against one.", "The values with spin–orbit coupling rest on a further run, with no atom moved. All the others leave it out.", "The hull is built from a list of measured and predicted phases of these elements, in the same method. Most of those were relaxed by a learned potential and then loosely by DFT, which in a few left the potential's cell as it was.", "In our tests the cohesive energies of 22 transition metals missed by 0.4 eV per atom on average, and a compound carries its elements' errors in proportion.", "The states at the Fermi level are averaged over about 0.1 eV.", "A label such as Zn1 counts that element's sites, in the structure's order.", "The formation energy is relative to ω-Zr (lower in r²SCAN than its usual form), fcc Ir and hcp Zn.", "Our list of phases has no other structure of this formula, so none was compared."], "structure": {"cell": {"a": 5.067, "b": 12.367, "c": 6.551, "beta": 111.43}, "sites": [["Zr", "2a", 0, 0, 0], ["Ir", "2c", 0, 0, 0.5], ["Zn", "2d", 0, 0.5, 0.5], ["Zn", "4e", 0.25, 0.25, 0], ["Zn", "8j", 0.102, 0.3939, 0.2095], ["Zn", "8j", 0.1589, 0.1744, 0.3515]], "relaxed_in": "r²SCAN", "before_relaxation": {"source": "a calculated one from the Alexandria database", "space_group": "C2/m", "cell": {"a": 5.163, "b": 12.549, "c": 6.604, "beta": 111.4}, "sites": [["Zr", "2a", 0, 0, 0], ["Ir", "2c", 0, 0, 0.5], ["Zn", "2d", 0, 0.5, 0.5], ["Zn", "4e", 0.25, 0.25, 0], ["Zn", "8j", 0.1039, 0.3943, 0.2093], ["Zn", "8j", 0.1586, 0.1737, 0.3513]]}}, "values": {"formation_energy_eV_per_atom": -0.204, "energy_above_hull_meV_per_atom": 58, "cohesive_energy_eV_per_atom": 2.44, "band_gap_eV": 0.0, "states_at_fermi_level_per_eV_per_atom": 0.29, "unenhanced_sommerfeld_coefficient_mJ_per_K2_per_mol_of_atoms": 0.68, "density_g_per_cm3": 8.71, "volume_Å3_per_atom": 14.7, "magnetic_order": "none", "formation_energy_with_spin_orbit_eV_per_atom": -0.203, "band_gap_with_spin_orbit_eV": 0.0, "states_at_fermi_level_with_spin_orbit_per_eV_per_atom": 0.29, "dimensions_of_bonding": 3, "is_polar": false, "nearest_neighbours_Å": {"Zn–Zn": 2.52, "Ir–Zn": 2.53, "Zr–Zn": 3.04}, "neighbours": {"Zr": "18 Zn at 3.04 to 3.34 Å and 2 Ir at 3.28 Å", "Ir": "10 Zn (2 at 2.53, 4 at 2.57 and 4 at 2.61 Å) and 2 Zr at 3.28 Å [icosahedron]", "Zn1": "8 Zn (4 at 2.52 and 4 at 2.71 Å), 2 Ir at 2.53 Å and 2 Zr at 3.33 Å [icosahedron]", "Zn2": "10 Zn at 2.52 to 2.68 Å and 2 Zr at 3.34 Å [icosahedron]", "Zn3": "9 Zn at 2.52 to 2.85 Å, 1 Ir at 2.57 Å and 2 Zr at 3.11 and 3.14 Å [distorted icosahedron]", "Zn4": "1 Ir at 2.61 Å, 11 Zn at 2.61 to 3.15 Å and 1 Zr at 3.04 Å"}, "lowest_mixture_of_other_formulas": [{"formula": "ZrIr2Zn20", "space_group": "Fd-3m", "share_of_atoms": 0.686, "formation_energy_eV_per_atom": -0.244, "structure_is_by_analogy": true}, {"formula": "Zr5Zn39", "space_group": "C2/m", "share_of_atoms": 0.262, "formation_energy_eV_per_atom": -0.203, "structure_is_from": "the Materials Project"}, {"formula": "ZrIrZn", "space_group": "Cmcm", "share_of_atoms": 0.052, "formation_energy_eV_per_atom": -0.81, "structure_is_from": "Alexandria"}], "energy_above_that_mixture_meV_per_atom": 58}, "notes_on_the_results": {"notes": ["No lower state came from starting with parallel or opposed spins."]}, "run_times": {"relaxation_and_ground_state": ["The learned potential PET-MAD, first guess at the structure, which DFT may not use (13 atoms): 11 s on 4 vCPUs (Intel Xeon).", "r²SCAN single point, 2 runs (13 atoms): 27 s (192 k-points, light settings) and 32 s (48 k-points, spin-polarised) on 4 vCPUs (Intel Xeon).", "r²SCAN single point, 8 runs: from 9 s (13 atoms, 192 k-points, spin-polarised, light settings) to 23 s (26 atoms, 96 k-points, spin-polarised, light settings) on 16 vCPUs, summing to 2.2 min.", "r²SCAN relaxation (13 atoms, 240 k-points, 4 steps): 15 s on 16 vCPUs (Intel Xeon).", "r²SCAN single point with band energies (13 atoms, 240 k-points, bands at 338 k-points): 11 s on 16 vCPUs (AMD EPYC).", "r²SCAN single point with density of states (13 atoms, 108 k-points, 864-point k-mesh for the density of states): 15 s on 16 vCPUs (Intel Xeon).", "r²SCAN+SOC single point with density of states (13 atoms, 108 k-points, 864-point k-mesh for the density of states): 71 s on 16 vCPUs (Intel Xeon).", "Together these used 70 vCPU-minutes."]}}